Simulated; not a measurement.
{"formula": "Ag2HgGeTe2Se2", "space_group": "C2", "property": "Seebeck coefficient against doping and temperature", "of": {"carriers": "electrons"}, "method": {"name": "Boltzmann equation at a constant relaxation time, on r²SCAN's bands with spin–orbit coupling and without rVV10", "program": "The DFT code and BoltzTraP2 26.3.1", "known_error": "In our tests on six undoped semimetals at 300 K, it had the wrong sign in four, and missed the measured coefficients by 9 to 177 μV/K. In later tests with the DFT code on ScAs and WSi₂, whose bands overlap by over 1 eV, it had the right signs, and missed their small coefficients by up to 7 μV/K. In our tests on 18 doped crystals with gaps under 1 eV in r²SCAN, it missed 76 measured coefficients by 24 μV/K in the median, and nine in ten by under 100."}, "notes": ["BoltzTraP2 interpolated the bands from 462 k-points that symmetry leaves distinct, and misses further points near the edges by about 3 meV.", "The undoped values hang on the gap, and the coefficient above all on the assumption that electrons and holes have the same relaxation time.", "Each mass is that of one parabolic band with as many electrons and the same conductivity or Seebeck coefficient. Those are of the electrons alone, and count the undoped crystal's own among them.", "The values without an axis are for grains of all orientations side by side. In so low a symmetry the axes are the conductivity's principal ones, which are found anew at each doping and temperature.", "While one sign of carrier conducts, the coefficient depends on how the relaxation time changes with energy, and not on its length. The second set of values has scattering in proportion to the density of states, which in doped crystals missed measurements by more, nearly always falling short, and sometimes had the wrong sign.", "Doping only moves the Fermi level in the static crystal's bands, which is crude at 10²¹ per cm³. Phonon drag and polarons are left out, and whether the crystal can be so doped or so heated isn't calculated.", "The remaining notes are on the crystal's structure and ground state.", "The ground state's two gaps alone don't show whether spin–orbit coupling has inverted the bands.", "r²SCAN+rVV10 puts Cu's and Ag's filled d levels too high, so such a compound's gap is typically 0.6 to 1.1 eV too narrow, and can close."], "caution": "Some of these results are doubtful; see the notes after them.", "values": {"net_doping_per_cm3": [1e+18, 1e+19, 1e+20, 1e+21], "seebeck_coefficient_microvolt_per_K": {"300 K": [-186, -75, -65, null], "600 K": [-146, -166, -117, null], "900 K": [-127, -174, -161, null]}, "seebeck_coefficient_with_scattering_by_density_of_states_microvolt_per_K": {"300 K": [-122, -19, -4, null], "600 K": [-131, -55, 9, null], "900 K": [-100, -78, -5, null]}, "seebeck_coefficient_by_axis_microvolt_per_K": {"best conducting": {"300 K": [-174, -68, -70, null], "600 K": [-113, -145, -126, null], "900 K": [-91, -176, -173, null]}, "second": {"300 K": [-190, -74, -68, null], "600 K": [-148, -170, -122, null], "900 K": [-124, -169, -165, null]}, "third": {"300 K": [-203, -84, -54, null], "600 K": [-190, -186, -99, null], "900 K": [-171, -176, -138, null]}}, "conductivity_over_relaxation_time_1e18_per_ohm_m_s": {"300 K": [0.25, 1.9, 11, null], "600 K": [0.6, 1.7, 11, null], "900 K": [1.8, 2.2, 9.9, null]}, "conductivity_over_relaxation_time_by_axis_1e18_per_ohm_m_s": {"best conducting": {"300 K": [0.32, 2.1, 12, null], "600 K": [0.7, 1.8, 12, null], "900 K": [1.8, 2.3, 11, null]}, "second": {"300 K": [0.25, 1.8, 12, null], "600 K": [0.59, 1.7, 11, null], "900 K": [1.8, 2.3, 11, null]}, "third": {"300 K": [0.19, 1.6, 9.2, null], "600 K": [0.5, 1.5, 8.8, null], "900 K": [1.6, 2.1, 8.1, null]}}, "undoped_seebeck_coefficient_microvolt_per_K": {"300 K": -168, "600 K": -119, "900 K": -119}, "undoped_seebeck_coefficient_with_scattering_by_density_of_states_microvolt_per_K": {"300 K": -248, "600 K": -143, "900 K": -103}, "undoped_seebeck_coefficient_by_axis_microvolt_per_K": {"best conducting": {"300 K": -114, "600 K": -83, "900 K": -81}, "second": {"300 K": -198, "600 K": -121, "900 K": -116}, "third": {"300 K": -240, "600 K": -171, "900 K": -166}}, "undoped_conductivity_over_relaxation_time_1e18_per_ohm_m_s": {"300 K": 0.049, "600 K": 0.53, "900 K": 1.7}, "undoped_conductivity_over_relaxation_time_by_axis_1e18_per_ohm_m_s": {"best conducting": {"300 K": 0.07, "600 K": 0.63, "900 K": 1.8}, "second": {"300 K": 0.046, "600 K": 0.53, "900 K": 1.8}, "third": {"300 K": 0.033, "600 K": 0.43, "900 K": 1.6}}, "undoped_carriers_of_each_sign_per_cm3": {"300 K": 1.5e+17, "600 K": 2.3e+18, "900 K": 1e+19}, "fermi_level_above_the_conduction_band_bottom_eV": {"300 K": [0.02, 0.15, 0.34, null], "600 K": [0.02, 0.11, 0.31, null], "900 K": [0.05, 0.08, 0.28, null]}, "conductivity_mass_in_electron_masses": {"300 K": [0.11, 0.15, 0.26, null], "600 K": [0.15, 0.18, 0.27, null], "900 K": [0.21, 0.22, 0.29, null]}, "seebeck_mass_in_electron_masses": {"300 K": [0.089, 0.12, 0.48, null], "600 K": [0.14, 0.18, 0.47, null], "900 K": [0.27, 0.29, 0.49, null]}, "highest_power_factor_over_relaxation_time_1e10_W_per_m_K2_s": {"300 K": 4.8, "600 K": 17, "900 K": 32}, "doping_at_that_power_factor_per_cm3": {"300 K": 2e+20, "600 K": 3e+20, "900 K": 3e+20}, "seebeck_coefficient_at_that_power_factor_microvolt_per_K": {"300 K": -54, "600 K": -80, "900 K": -108}, "with_a_coefficient_of_at_least_100_microvolt_per_K": {"highest_power_factor_over_relaxation_time_1e10_W_per_m_K2_s": {"300 K": 1.0, "600 K": 16}, "doping_at_that_power_factor_per_cm3": {"300 K": 4e+18, "600 K": 2e+20}, "seebeck_coefficient_at_that_power_factor_microvolt_per_K": {"300 K": -110, "600 K": -101}}, "gap_of_these_bands_eV": 0.14}, "structure": {"cell": {"a": 13.499, "b": 6.108, "c": 6.079, "beta": 115.28}, "sites": [["Ag", "4c", 0.2451, 0, 0.2891], ["Hg", "2a", 0, 0.4065, 0], ["Ge", "2b", 0, 0.9214, 0.5], ["Te", "4c", 0.1357, 0.1824, 0.8364], ["Se", "4c", 0.1112, 0.7208, 0.3556]], "relaxed_in": "r²SCAN+rVV10", "starting_structure": "a calculated one from the Open Quantum Materials Database"}, "ground_state": {"method": "r²SCAN+rVV10", "program": "dft", "energy_above_hull_meV_per_atom": 32, "magnetic_order": "none"}, "notes_on_the_results": {"notes": ["The undoped crystal's own electrons and holes change the coefficient by 10 μV/K or more up to 10¹⁸ per cm³ at 600 K and up to 10¹⁹ at 900 K, and the second set's often at heavier doping and lower temperature too. Those values hang on the gap, and on giving electrons and holes the same relaxation time. r²SCAN usually makes a gap too narrow. HSE06 gives these bands a gap of 0.46 eV.", "The bands have a gap of 0.14 eV, against a gap of 0.24 eV without spin–orbit coupling. A narrow gap or an overlap can change much with the method, and these results with it.", "Within 0.3 eV of their bottom, the conduction bands have minima at a point near k = (0.03, 0, 0.01) (2 valleys, in one spin–orbit branch) and at the zone-boundary point k = (0.5, 0.5, −0.5) (2 valleys, 0.26 eV higher). Here k is in the reciprocal axes of the conventional cell. Valleys with a barrier of under 15 meV between them count as one. Where the coupling parts the spins, a valley that is named for a point may lie beside it.", "A null Seebeck coefficient at one doping is where the Fermi level would lie over 0.5 eV beyond the gap, which wasn't calculated.", "The highest power factor is sought among the dopings of 10¹⁷ to 10²¹ per cm³ that give the coefficient the carriers' own sign, and leave the Fermi level within 0.5 eV of the gap. At 300 and 600 K its coefficient is under 100 μV/K in size, so the carriers' own conduction of heat would leave a poor thermoelectric.", "The remaining notes are on the crystal's structure and ground state.", "The crystal's relaxation moved far from the starting structure."]}, "run_times": {"this_property": ["r²SCAN single point, 2 runs (8 atoms): 12 s (48 k-points) and 23 s (200 k-points) on 4 vCPUs (AMD EPYC).", "r²SCAN single point with band energies (8 atoms, 96 k-points, bands at 185 k-points): 17 s on 16 vCPUs (AMD EPYC).", "r²SCAN single point with band energies (8 atoms, 96 k-points, bands at 5 k-points): 19 s on 4 vCPUs (AMD EPYC).", "r²SCAN+SOC single point with band energies, 4 runs (8 atoms, 75 k-points): from 28 s (bands at 46 k-points) to 82 s (bands at 202 k-points) on 16 vCPUs (AMD EPYC), summing to 3.7 min.", "BoltzTraP2, band interpolation and Boltzmann transport (8 atoms, 10 bands, 462 irreducible k-points): 24 s on 4 vCPUs (AMD EPYC).", "BoltzTraP2, band interpolation and search for valleys (8 atoms, 10 bands, 462 irreducible k-points): 20 s on 4 vCPUs (AMD EPYC).", "Together these used 71 vCPU-minutes."]}}